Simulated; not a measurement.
{"formula": "CsS3", "space_group": "P-1", "property": "spin–orbit splittings at the band edges", "method": {"name": "r²SCAN with spin–orbit coupling", "program": "dft", "known_error": "In our tests on 11 semiconductors with no atom heavier than tellurium, r²SCAN's split-off energies were typically 5% under the measured ones (in Carrier and Wei, arXiv:cond-mat/0403409), while its gaps are usually too narrow, and its spin splittings have had only one test against measurement (Sakano et al., arXiv:1205.3005)."}, "notes": ["The bands, and so the gap, were made self-consistent with spin–orbit coupling, with no atom moved.", "The crystal has an inversion, which with time reversal keeps every level twofold, so no band's spins are split.", "Coordinates of k are in the reciprocal axes of the conventional cell.", "The remaining notes are on the crystal's structure and ground state.", "A crystal with this formula and space group has been made, but this one began from another, predicted structure, and needn't have the same arrangement of atoms.", "The gap in r²SCAN+rVV10 is typically 20 to 30% too narrow, by our tests."], "caution": "The crystal's structure or ground state is in some doubt; see the notes after the results.", "structure": {"cell": {"a": 6.061, "b": 8.544, "c": 9.773, "alpha": 88.23, "beta": 91.06, "gamma": 84.38}, "sites": [["Cs", "2i", 0.2247, 0.253, -0.0381], ["Cs", "2i", 0.4622, 0.2733, 0.525], ["S", "2i", 0.1317, 0.6403, 0.7257], ["S", "2i", -0.0143, 0.1418, 0.374], ["S", "2i", 0.0634, 0.538, 0.3214], ["S", "2i", 0.1534, 0.9891, 0.2438], ["S", "2i", 0.2993, 0.5635, 0.1797], ["S", "2i", 0.5225, 0.9656, 0.7607]], "relaxed_in": "r²SCAN+rVV10", "starting_structure": "a calculated one from the Open Quantum Materials Database"}, "values": {"r²SCAN_gap_without_the_coupling_eV": 1.7, "r²SCAN_gap_with_the_coupling_eV": 1.7, "valence_top_at": "zone-boundary point k = (0, 0.5, 0.5)", "conduction_bottom_at": "Γ", "valence_spin_splitting_meV": 0, "valence_spin_splitting_coefficient_α_eV_Å": 0, "conduction_spin_splitting_meV": 0, "conduction_spin_splitting_coefficient_α_eV_Å": 0}, "ground_state": {"method": "r²SCAN+rVV10", "program": "dft", "energy_above_hull_meV_per_atom": 22, "magnetic_order": "none"}, "notes_on_the_results": {"notes": ["Without the coupling, neither edge is a threefold level that lies clear of the other bands, so no split-off energy is given.", "The remaining notes are on the crystal's structure and ground state.", "The crystal's relaxation moved far from the starting structure.", "The crystal lies 22 meV per atom above another structure of this formula, a measured one (COD 2310719) in space group P-1 too but with its atoms arranged differently."]}, "run_times": {"this_property": ["r²SCAN single point (16 atoms, 24 k-points): 13 s on 4 vCPUs (Intel Xeon).", "r²SCAN single point (16 atoms, 84 k-points): 13 s on 16 vCPUs (Intel Xeon).", "r²SCAN single point with band energies, 2 runs (16 atoms, 24 k-points): 6 s (bands at 14 k-points) and 17 s (bands at 85 k-points) on 16 vCPUs (Intel Xeon).", "r²SCAN+SOC single point with band energies (16 atoms, 24 k-points, with a search for the band edges over many further k-points): 22 s on 16 vCPUs (Intel Xeon).", "Together these used 16 vCPU-minutes."]}}